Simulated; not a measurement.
{"material": "amorphous SiO₂/largely crystalline HfO₂ with an oxide layer of 75% Nb and 25% Be", "family": "dipole layers between amorphous silica and largely crystalline hafnia", "design": {"dopant": "Nb", "codopant": "Be", "share": 25}, "added_cations_1e14_per_cm2": {"Be": 1.81, "Nb": 5.44}, "method": "Learned potentials made this structure. NEP89 quenched the two films, and PET-MAD relaxed them, and then, with every mass set to 25 u, melted the middle of the stack at 5000 K, held it at 3200 K for 4.5 ps, cooled it to 1400 K in 9 ps and then to 100 K, and relaxed it. r²SCAN at 500 eV (PAW, Γ point, dipole correction) then relaxed it for up to 12 steps, towards 0.12 eV/Å. Atoms tagged 0 stayed where the potentials put them, and those tagged 2 moved as one body. The undoped stacks' and crystalline oxides' values were calculated beforehand in the DFT code, with the same PAW files. A threshold shift is the vacuum step of a blank, which is the same stack with a layer of HfO₂, less this stack's.", "check_against_measurements": "This method missed its check: for six elements, differences between mean shifts were 0.32 V off, where 0.25 was allowed and predicting no change gives 0.44. That supports a large change's direction, and not its size. The other quantities are unchecked. No measured shift was compared for Be. No measured shift was compared for Nb.", "limits": "There is no silicon channel, gate metal or fixed charge, and the layer was put at the interface by hand. The potentials have no explicit long-range electrostatics. PET-MAD's energies favour large dipoles more than r²SCAN's do, so it probably exaggerates differences between layers. The slab's free faces can set its gap. The melt's height is fixed by an assumed volume for each oxide, which the added thickness mostly repeats.", "note": "This is one small glass. Its step scatters from glass to glass by 0.6 to 1.2 V, depending on the layer, so only the mean of many is a prediction. A state's shares are as the DFT code divides it among the atoms, and another division would give other shares.", "zero_of_the_shifts": "The blank only adds HfO₂ to HfO₂, which should shift nothing, yet its vacuum step lies 0.26 ± 0.05 V from that of the stack with no layer, for an unknown cause. So the zero of these shifts is unsure by about that much, and those from the blank were mostly more negative than the measured ones. This layer's mean shift is negative from the blank and positive from the stack with no layer, so the calculation doesn't show which way it moves a threshold.", "threshold_shift_of_all_cells_V": {"mean": -0.161, "standard_error": 0.064, "cells": 128, "mean_from_the_stack_with_no_layer": 0.104}, "r2SCAN": {"vacuum_step_hafnia_less_silica_eV": -0.754, "slab_gap_eV": 2.661, "highest_filled_state_shares": {"O": 0.96, "Si": 0.0, "Hf": 0.04, "Nb": 0.0, "Be": 0.0}, "lowest_empty_state_shares": {"O": 0.35, "Si": 0.0, "Hf": 0.1, "Nb": 0.54, "Be": 0.01}, "threshold_shift_V": -0.739, "largest_force_left_eV_per_angstrom": 0.072, "dopants": {"Be": {"effective_coordination_number": 3.31, "oxygen_bond_angstrom": 1.602, "share_of_its_oxygens_on_Si": 0.14, "share_of_its_oxygens_on_Hf": 0.71}, "Nb": {"effective_coordination_number": 4.6, "oxygen_bond_angstrom": 1.91, "share_of_its_oxygens_on_Si": 0.12, "share_of_its_oxygens_on_Hf": 0.77}}, "Si_O_Si_bridges": 45, "oxygens_on_one_Si": 6, "O_O_bonds": 0}, "HSE06_on_that_structure": {"vacuum_step_hafnia_less_silica_eV": -0.79, "slab_gap_eV": 3.662}, "structure_from_the_learned_potentials": {"cell_angstrom": [10.5, 10.5, 29.0], "elements": "O Si Si O O Si Si O O Si O O Si O O O O O Si O O O O O O O O O Si O O Si O O O Si Si O O O Si O O O Si O O Si O O Si Si Si O Si O O O O Si O O Si Si Si O Si Si O O O O Hf Hf O Hf Hf O O O Hf Hf O O O O O O O O O O Hf O O O Hf Hf Hf O O O O O O Hf O Hf O O O O O O O O O Hf Hf Hf O O O Hf O O O Hf O O Hf Hf Hf O O Hf O O Hf O O Hf O Hf O O O O O O Nb Nb Nb O O Nb O O O O Be O Nb O O O Be O Nb", "tags": "1000101111101001001100001010101011101111000010000101110001101010001001101211121122121222121222211212211122211212112222212111111212112122221111221111111111111111111111111", "positions_angstrom": [[10.069, 10.418, 9.924], [2.773, 7.508, 5.96], [5.548, 6.995, 6.764], [3.584, 1.217, 7.705], [2.367, 1.177, 10.089], [3.217, 6.475, 8.471], [10.27, 4.43, 10.322], [2.381, 2.497, 12.332], [5.165, 1.824, 9.639], [4.233, 9.71, 12.05], [8.072, 2.564, 9.116], [2.497, 7.604, 7.56], [2.997, 1.686, 13.636], [8.548, 8.969, 5.802], [0.393, 4.509, 6.539], [1.036, 8.351, 14.636], [6.854, 7.806, 7.276], [10.115, 5.268, 8.902], [3.563, 1.79, 9.216], [3.16, 9.275, 10.907], [9.142, 8.653, 8.373], [6.147, 5.694, 6.003], [2.276, 0.732, 5.573], [8.913, 0.657, 7.34], [0.578, 3.018, 10.189], [10.33, 0.14, 5.195], [0.344, 1.036, 11.976], [8.212, 4.478, 7.246], [9.857, 10.317, 11.553], [4.796, 1.503, 5.423], [8.748, 4.241, 10.928], [2.027, 4.667, 6.493], [2.995, 6.754, 10.034], [8.295, 10.402, 11.956], [3.543, 3.449, 9.44], [0.05, 9.358, 8.793], [5.168, 3.478, 9.328], [6.312, 9.526, 16.824], [5.606, 10.411, 11.578], [1.727, 7.444, 12.198], [6.69, 4.342, 6.703], [7.545, 0.778, 5.079], [4.416, 7.71, 5.808], [2.776, 3.269, 6.083], [7.032, 0.5, 11.148], [5.593, 3.934, 7.846], [2.401, 5.958, 5.525], [9.656, 5.201, 7.354], [9.346, 6.672, 6.744], [7.143, 2.091, 11.53], [8.824, 0.057, 5.807], [1.389, 1.964, 11.15], [0.5, 7.843, 13.209], [0.974, 8.356, 9.707], [1.202, 10.078, 5.9], [2.55, 5.073, 7.981], [4.798, 6.534, 8.125], [10.278, 8.989, 12.337], [1.035, 4.25, 14.57], [6.364, 1.635, 5.836], [6.215, 4.176, 10.334], [6.475, 1.238, 7.418], [7.562, 3.26, 10.507], [3.366, 1.736, 6.19], [7.773, 1.135, 8.402], [0.888, 9.844, 7.491], [2.176, 7.978, 10.728], [8.456, 7.984, 7.068], [6.737, 3.186, 5.591], [0.435, 5.024, 11.68], [7.346, 0.142, 9.594], [1.851, 8.677, 5.307], [4.804, 3.374, 19.844], [4.631, 2.27, 23.495], [4.492, 9.451, 18.782], [8.274, 3.376, 19.806], [2.713, 5.448, 17.945], [2.88, 1.122, 23.919], [7.058, 6.479, 16.6], [4.442, 1.185, 16.975], [2.877, 10.188, 22.392], [6.383, 10.186, 22.39], [1.956, 1.607, 14.844], [4.63, 3.523, 21.913], [3.215, 3.767, 16.625], [6.382, 8.813, 23.86], [9.88, 8.812, 23.871], [8.141, 8.775, 21.908], [4.087, 1.518, 19.406], [2.878, 6.374, 23.92], [1.512, 1.444, 17.68], [4.63, 0.799, 22.104], [9.878, 4.932, 22.396], [8.13, 6.051, 22.1], [6.381, 1.121, 23.918], [1.722, 10.282, 19.579], [4.353, 8.196, 16.987], [4.63, 7.521, 23.492], [1.233, 2.913, 16.198], [1.122, 8.775, 21.908], [8.132, 3.525, 21.911], [9.748, 9.796, 20.257], [4.643, 6.574, 18.083], [6.391, 4.743, 20.245], [1.129, 0.802, 22.103], [2.877, 4.934, 22.398], [4.629, 6.048, 22.105], [10.023, 5.71, 18.487], [0.926, 4.45, 17.622], [6.382, 3.563, 23.866], [10.118, 9.661, 17.032], [8.132, 0.802, 22.1], [8.107, 10.368, 18.34], [8.136, 0.702, 15.013], [1.129, 3.524, 21.916], [2.876, 8.814, 23.86], [6.38, 6.373, 23.919], [8.132, 2.269, 23.494], [6.38, 4.935, 22.395], [8.198, 2.728, 15.314], [4.631, 8.773, 21.908], [8.199, 4.601, 18.194], [2.748, 6.925, 16.462], [1.041, 8.066, 16.58], [8.443, 8.53, 15.124], [4.979, 7.622, 15.19], [9.755, 4.846, 20.261], [8.132, 7.521, 23.491], [8.519, 7.137, 18.87], [9.876, 3.561, 23.87], [6.058, 0.606, 18.406], [10.324, 0.417, 18.721], [1.127, 7.522, 23.493], [3.246, 4.644, 19.759], [9.877, 6.369, 23.921], [9.88, 10.183, 22.394], [9.88, 1.118, 23.921], [1.128, 6.049, 22.105], [6.61, 6.018, 18.602], [2.658, 9.414, 17.005], [4.744, 5.143, 13.315], [8.03, 8.797, 19.844], [2.88, 3.564, 23.871], [1.129, 2.268, 23.498], [6.255, 7.614, 19.837], [4.743, 8.242, 12.538], [6.594, 2.185, 19.597], [9.242, 2.974, 13.492], [6.225, 3.671, 15.038], [3.523, 0.205, 13.121], [8.361, 6.584, 15.344], [2.917, 0.349, 18.358], [5.384, 6.85, 13.608], [6.794, 1.981, 16.874], [9.794, 2.482, 16.377], [10.187, 4.572, 13.434], [9.625, 2.071, 19.387], [1.211, 6.873, 18.476], [9.922, 6.746, 16.514], [8.786, 4.777, 15.0], [5.109, 3.799, 13.904], [9.966, 6.607, 13.6], [8.153, 9.902, 16.277], [7.201, 6.67, 13.677], [4.276, 2.545, 14.222], [5.376, 4.032, 17.918], [5.244, 8.789, 20.158], [6.364, 10.024, 20.268], [5.034, 2.909, 16.409]]}, "structure_after_r2SCAN": {"cell_angstrom": [10.5, 10.5, 29.0], "elements": "O Si Si O O Si Si O O Si O O Si O O O O O Si O O O O O O O O O Si O O Si O O O Si Si O O O Si O O O Si O O Si O O Si Si Si O Si O O O O Si O O Si Si Si O Si Si O O O O Hf Hf O Hf Hf O O O Hf Hf O O O O O O O O O O Hf O O O Hf Hf Hf O O O O O O Hf O Hf O O O O O O O O O Hf Hf Hf O O O Hf O O O Hf O O Hf Hf Hf O O Hf O O Hf O O Hf O Hf O O O O O O Nb Nb Nb O O Nb O O O O Be O Nb O O O Be O Nb", "tags": "1000101111101001001100001010101011101111000010000101110001101010001001101211121122121222121222211212211122211212112222212111111212112122221111221111111111111111111111111", "positions_angstrom": [[10.108, 10.452, 9.908], [2.773, 7.508, 5.96], [5.548, 6.995, 6.764], [3.584, 1.217, 7.705], [2.369, 1.212, 10.082], [3.217, 6.475, 8.471], [10.303, 4.498, 10.331], [2.457, 2.618, 12.282], [5.177, 1.818, 9.637], [4.297, 9.791, 12.026], [8.095, 2.566, 9.096], [2.497, 7.604, 7.56], [3.196, 1.866, 13.561], [8.548, 8.969, 5.802], [0.393, 4.509, 6.539], [1.376, 8.624, 14.591], [6.854, 7.806, 7.276], [10.115, 5.268, 8.902], [3.575, 1.805, 9.214], [3.277, 9.34, 10.833], [9.142, 8.653, 8.373], [6.147, 5.694, 6.003], [2.276, 0.732, 5.573], [8.913, 0.657, 7.34], [0.646, 3.119, 10.191], [10.33, 0.14, 5.195], [0.355, 1.178, 11.949], [8.212, 4.478, 7.246], [9.941, 10.409, 11.542], [4.796, 1.503, 5.423], [8.789, 4.265, 10.911], [2.027, 4.667, 6.493], [3.028, 6.782, 10.025], [8.378, 10.396, 11.948], [3.571, 3.463, 9.443], [0.05, 9.358, 8.793], [5.196, 3.468, 9.332], [6.714, 9.844, 16.824], [5.692, 10.453, 11.583], [1.901, 7.56, 12.19], [6.69, 4.342, 6.703], [7.545, 0.778, 5.079], [4.416, 7.71, 5.808], [2.776, 3.269, 6.083], [7.116, 0.513, 11.158], [5.593, 3.934, 7.846], [2.401, 5.958, 5.525], [9.656, 5.201, 7.354], [9.346, 6.672, 6.744], [7.246, 2.102, 11.522], [8.824, 0.057, 5.807], [1.444, 2.061, 11.142], [0.759, 8.061, 13.227], [1.018, 8.394, 9.709], [1.202, 10.078, 5.9], [2.55, 5.073, 7.981], [4.798, 6.534, 8.125], [10.477, 9.145, 12.343], [1.377, 4.503, 14.491], [6.364, 1.635, 5.836], [6.253, 4.163, 10.328], [6.475, 1.238, 7.418], [7.62, 3.274, 10.492], [3.366, 1.736, 6.19], [7.773, 1.135, 8.402], [0.888, 9.844, 7.491], [2.268, 8.054, 10.692], [8.456, 7.984, 7.068], [6.737, 3.186, 5.591], [0.474, 5.22, 11.609], [7.38, 0.144, 9.597], [1.851, 8.677, 5.307], [5.223, 3.766, 19.797], [5.079, 2.712, 23.436], [4.886, 9.826, 18.778], [8.691, 3.782, 19.768], [3.122, 5.807, 17.864], [3.328, 1.564, 23.86], [7.436, 6.833, 16.577], [4.839, 1.495, 16.898], [3.326, 10.629, 22.332], [6.831, 10.628, 22.33], [2.239, 1.855, 14.84], [5.078, 3.965, 21.854], [3.585, 4.116, 16.495], [6.831, 9.255, 23.8], [10.329, 9.254, 23.812], [8.589, 9.217, 21.849], [4.506, 1.916, 19.33], [3.326, 6.816, 23.861], [1.938, 1.818, 17.649], [5.079, 1.24, 22.045], [10.326, 5.374, 22.336], [8.578, 6.493, 22.041], [6.829, 1.563, 23.859], [2.113, 10.66, 19.526], [4.775, 8.569, 16.962], [5.078, 7.962, 23.432], [1.574, 3.226, 16.159], [1.57, 9.216, 21.849], [8.581, 3.967, 21.852], [10.169, 10.249, 20.188], [5.064, 6.952, 18.055], [6.809, 5.151, 20.178], [1.577, 1.244, 22.043], [3.325, 5.376, 22.339], [5.077, 6.49, 22.046], [10.426, 6.08, 18.411], [1.326, 4.808, 17.537], [6.83, 4.004, 23.807], [10.523, 10.004, 16.976], [8.58, 1.243, 22.04], [8.528, 10.76, 18.263], [8.477, 1.022, 14.98], [1.577, 3.965, 21.856], [3.324, 9.256, 23.8], [6.828, 6.815, 23.859], [8.58, 2.71, 23.434], [6.828, 5.377, 22.336], [8.523, 3.032, 15.393], [5.079, 9.215, 21.849], [8.606, 4.98, 18.144], [3.16, 7.286, 16.414], [1.439, 8.418, 16.544], [8.803, 8.84, 15.067], [5.391, 7.891, 15.193], [10.182, 5.254, 20.198], [8.58, 7.962, 23.432], [8.947, 7.539, 18.833], [10.324, 4.002, 23.81], [6.481, 1.005, 18.377], [10.733, 0.848, 18.625], [1.575, 7.964, 23.433], [3.668, 5.031, 19.684], [10.325, 6.811, 23.861], [10.328, 10.624, 22.334], [10.328, 1.559, 23.861], [1.576, 6.491, 22.045], [7.044, 6.454, 18.59], [3.067, 9.772, 16.961], [4.979, 5.371, 13.372], [8.478, 9.218, 19.793], [3.328, 4.005, 23.812], [1.577, 2.71, 23.438], [6.686, 8.04, 19.804], [4.786, 8.343, 12.578], [7.011, 2.584, 19.569], [9.478, 3.258, 13.502], [6.498, 3.858, 14.921], [3.59, 0.339, 13.044], [8.71, 6.894, 15.293], [3.339, 0.692, 18.334], [5.664, 7.057, 13.619], [7.184, 2.348, 16.883], [10.16, 2.708, 16.408], [10.454, 4.814, 13.447], [10.031, 2.474, 19.345], [1.622, 7.229, 18.408], [10.286, 7.114, 16.465], [9.147, 5.042, 15.097], [5.354, 3.963, 13.803], [10.24, 6.84, 13.644], [8.558, 10.221, 16.229], [7.498, 6.886, 13.652], [4.53, 2.702, 14.005], [5.718, 4.352, 17.842], [5.676, 9.208, 20.136], [6.804, 10.44, 20.213], [5.342, 3.234, 16.359]]}, "run_times": ["melt and quench of 2 cells with the learned potential PET-MAD, 64 runs (169 atoms): 3,645 to 6,798 s each on 4 vCPUs (AMD EPYC).", "r²SCAN relaxation, 128 runs (169 atoms): 113 to 1,267 s each on 16 vCPUs (AMD EPYC, Intel Xeon).", "HSE06 single point, 4 runs (169 atoms): 490 to 841 s each on 16 vCPUs (AMD EPYC, Intel Xeon)."]}